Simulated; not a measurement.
{"formula": "LaSi", "space_group": "Cmcm", "property": "altermagnetism and spin splitting", "method": {"name": "r²SCAN", "program": "dft", "known_error": "Its classing of a given order agreed with a second analysis for all 137 antiferromagnets in our tests, so it is as sure as the calculated order and structure."}, "notes": ["These values belong to the calculated collinear order, which may well not be the real one, and another order would have others.", "In the calculated order, spins are opposed in all of the La–La pairs at 3.81 Å and in none at 3.89 Å. The real crystal's pattern can be another.", "The remaining notes are on the crystal's structure and ground state.", "A crystal with this formula and space group has been made, but this one began from another, predicted structure, and needn't have the same arrangement of atoms.", "r²SCAN can give a metal moments that are too large, or that the real one lacks, and can choose the wrong order."], "structure": {"cell": {"a": 4.559, "b": 11.374, "c": 4}, "sites": [["La", "4c", 0, 0.1426, 0.25], ["Si", "4c", 0, 0.4342, 0.25]], "relaxed_in": "r²SCAN", "starting_structure": "a calculated one from the Alexandria database"}, "values": {"is_altermagnet": false, "largest_spin_moment_within_a_sphere_μB": 0.16}, "ground_state": {"method": "r²SCAN", "program": "dft", "energy_above_hull_meV_per_atom": 0, "magnetic_order": "antiferromagnetic"}, "notes_on_the_results": {"notes": ["It isn't an altermagnet, since a translation takes one spin's atoms to the other's, which makes the two spins' bands the same at every k-point. None of the orders that were searched is one."]}}